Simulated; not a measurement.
{"formula": "C17H14AgClN2O5", "space_group": "P2_1/m", "property": "Bader charges", "method": {"name": "r²SCAN+rVV10, with Bader's analysis of the density", "program": "our DFT code", "known_error": "In our tests on over 100 crystals, our DFT code's and VASP's mean charges of an element differed by 0.01 e in the median, and by about 0.3 e at most, in perchlorates, where our DFT code's match a calculation with all the electrons."}, "notes": ["Sites are numbered by element in the order of the structure's list, and are given only where an element's atoms differ by 0.05 e or more.", "A Bader charge is not an oxidation state: in a salt it's usually smaller, and in an alloy it also counts how the atoms share the space.", "Our own script averages the atoms' charges, and gives any maximum of the density on a bond between two like atoms of a non-metal or metalloid to those atoms.", "The remaining notes are on the crystal's structure and ground state.", "r²SCAN+rVV10 puts Cu's and Ag's filled d levels too high, so such a compound's gap is typically 0.6 to 1.1 eV too narrow, and can close."], "structure": {"cell": {"a": 5.227, "b": 15.278, "c": 10.776, "beta": 101.7}, "sites": [["Ag", "2a", 0, 0, 0], ["C", "2e", 0.0096, 0.25, 0.6566], ["C", "2e", 0.8206, 0.25, 0.5313], ["C", "2e", 0.926, 0.25, 0.4117], ["C", "4f", 0.0788, 0.0014, 0.458], ["C", "4f", 0.2224, 0.0043, 0.382], ["C", "4f", 0.3465, 0.0709, 0.8282], ["C", "4f", 0.3801, 0.5795, 0.8455], ["C", "4f", 0.3874, 0.0048, 0.2939], ["C", "4f", 0.4513, 0.0828, 0.2382], ["C", "4f", 0.4917, 0.5736, 0.2583], ["O", "2e", 0.0155, 0.25, 0.1428], ["O", "2e", 0.309, 0.25, 0.0014], ["O", "2e", 0.5854, 0.25, 0.528], ["O", "4f", 0.0917, 0.6726, 0.0516], ["N", "4f", 0.2783, 0.5041, 0.8779], ["H", "2e", 0.1383, 0.25, 0.4287], ["H", "2e", 0.2129, 0.25, 0.6471], ["H", "4f", 0.0301, 0.6931, 0.289], ["H", "4f", 0.1497, 0.6928, 0.6448], ["H", "4f", 0.2691, 0.1304, 0.8603], ["H", "4f", 0.3251, 0.6385, 0.8889], ["H", "4f", 0.371, 0.1449, 0.2602], ["H", "4f", 0.4473, 0.6356, 0.2979], ["Cl", "2e", 0.0364, 0.25, 0.0109]], "relaxed_in": "r²SCAN+rVV10", "starting_structure": "a measured one from the Crystallography Open Database"}, "values": {"mean_charges_e": {"Ag": 0.62, "C": 0.16, "O": -1.08, "N": -1.3, "H": 0.1, "Cl": 3.28}, "charges_of_unlike_sites_e": {"C1": -0.08, "C2": 1.02, "C3": -0.07, "C4": -0.07, "C5": -0.12, "C6": 0.53, "C7": 0.52, "C8": 0.1, "C9": -0.02, "C10": 0.0, "O1": -1.06, "O2": -1.05, "O3": -1.23, "O4": -1.05, "H1": 0.07, "H2": 0.05, "H3": 0.06, "H4": 0.06, "H5": 0.13, "H6": 0.14, "H7": 0.12, "H8": 0.11}, "mean_basin_volumes_Å3": {"Ag": 21.8, "C": 10.9, "O": 17.1, "N": 12.6, "H": 6.0, "Cl": 5.5}}, "ground_state": {"method": "r²SCAN+rVV10", "program": "our DFT code", "energy_above_hull_meV_per_atom": 538, "magnetic_order": "none"}, "notes_on_the_results": {"notes": ["The basins leave out 3% of the cell, where the density is under 0.001 electrons per bohr³.", "The remaining notes are on the crystal's structure and ground state.", "Its volume ends 6% smaller than in the measured structure from which it began. The calculation leaves out thermal and zero-point expansion."]}, "run_times": {"this_property": ["Our DFT code, r²SCAN+rVV10 single point with Bader charges (80 atoms, 48 k-points): 60 s on 16 vCPUs (AMD EPYC)."]}}